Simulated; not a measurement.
{"formula": "EuGdAuTe3", "space_group": "P2_1/m", "property": "band gap", "method": {"name": "HSE06, without phonons or spin–orbit coupling", "program": "our DFT code", "known_error": "In our tests on three rock-salt chalcogenides of divalent europium, HSE06's gap was 1 to 1.5 eV narrower than the measured one, and we have no test on its other compounds."}, "notes": ["The least direct gap is taken within one spin.", "With divalent europium this gap depends on the code: VASP's is usually about 0.3 eV narrower than our DFT code's.", "Spin–orbit coupling, which is left out, may narrow or close this gap.", "In our tests on 257 tellurides, it took 0.2 eV off the gap in the median, and up to 0.6.", "HSE06's band edges were sought on its k-mesh, at points where the ground state's bands lie at or near their edges, and where its own levels pointed to a narrower gap. So a place that symmetry doesn't fix is usually taken from those bands, and is only rough.", "HSE06 with spin–orbit coupling isn't set up here for magnets.", "Coordinates of k are in the reciprocal axes of the conventional cell.", "The remaining notes are on the crystal's structure and ground state.", "r²SCAN can make the volume of a compound of divalent Eu 5% too small."], "caution": "The crystal's structure or ground state is in some doubt; see the notes after the results.", "values": {"band_gap_eV": 0.39, "gap_type": "indirect", "valence_top_at": "Γ", "conduction_bottom_at": "zone-boundary point k = (0, 0, 0.5)", "least_direct_gap_eV": 0.55, "least_direct_gap_at": "near k = (0.01, 0, 0.31)", "band_gap_with_spin_orbit_eV": null}, "structure": {"cell": {"a": 8.476, "b": 4.328, "c": 10.177, "beta": 103.41}, "sites": [["Eu", "2e", 0.2086, 0.25, 0.2782], ["Gd", "2e", 0.6827, 0.25, 0.1699], ["Au", "2e", 0.0905, 0.25, 0.5872], ["Te", "2e", 0.0689, 0.25, 0.8557], ["Te", "2e", 0.5818, 0.25, 0.852], ["Te", "2e", 0.7195, 0.25, 0.4748]], "relaxed_in": "r²SCAN+rVV10", "starting_structure": "a calculated one from the Open Quantum Materials Database"}, "ground_state": {"method": "r²SCAN+rVV10", "program": "our DFT code", "energy_above_hull_meV_per_atom": 5, "band_gap_eV": 0.0, "band_gap_with_spin_orbit_eV": 0.0, "magnetic_order": "ferromagnetic", "kind_of_order_is_decided_in_this_method": false}, "notes_on_the_results": {"notes": ["Both edges belong to the majority spin.", "The remaining notes are on the crystal's structure and ground state.", "The magnetic order is undecided, since the lowest states are too close to rank with confidence.", "r²SCAN puts europium's filled 4f states too high, which often closes a gap, and then makes its magnetic order unreliable. In that functional the crystal's electrons nearly fill whole bands, so the real one may well be a semiconductor.", "Spin–orbit coupling takes the ground state's density of states at the Fermi level from 0.17 to 0.55 per eV per atom. So large a change may come from a sharp peak, and is then unreliable.", "r²SCAN+rVV10 can choose the wrong magnetic order in a metal."]}, "run_times": {"this_property": ["Our DFT code, HSE06 single point with band energies, 5 runs (12 atoms, 50 k-points, spin-polarised): from 2.2 min to 2.6 min (both of those: bands at 10 k-points) on 16 vCPUs (Intel Xeon), summing to 12 min.", "Our DFT code, HSE06 single point with band energies (12 atoms, 50 k-points, bands at 12 k-points, spin-polarised): 1.9 min on 32 vCPUs (Intel Xeon).", "Our DFT code, PBEsol+U single point, 2 runs (12 atoms, 8 k-points, spin-polarised): 17 to 18 s each on 4 vCPUs (Intel Xeon).", "Our DFT code, PBEsol+U search for the lowest filling of the orbitals (12 atoms, 8 k-points, spin-polarised, light settings): 83 s on 4 vCPUs (Intel Xeon).", "Together these used 4.3 vCPU-hours."]}}